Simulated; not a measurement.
{"fragment": "OH", "formula": "HO", "covered_by": "Si*, 18 in the cell, or 15.6 a nm²", "face": "NiSi₂(111)", "about": "Part of a network of reactions for the thermal atomic layer deposition of NiSi2 on itself. The slab was cut from the crystal at rev-vdW-DF2's lattice (a = 5.437 Å), and is 10.9 Å thick, with its lowest 50% of atoms held and Si outermost. In rev-vdW-DF2 it had the lowest surface energy of 18 endings of 9 low-index faces that aren't polar, each in its smallest cell, at chemical potentials midway between those of the film's equilibria with its two neighbouring solids. In rev-vdW-DF2's tests of this slab with Cl, CO and an adatom, a finer k-mesh than the energies' moved an energy of adsorption by up to 0.02 eV (2.5%), a wider cell (where the site was the same) by 0.009 eV (1.1%), and more held layers by 0.01 eV (1.2%), where the percentages are of those energies' mean size.", "method": "Plane-wave PAW DFT in our DFT code. rev-vdW-DF2 made the structures and vibrations, from starts that learned potentials proposed, and r²SCAN+rVV10, optB88-vdW and RPBE are single points on those structures. optB88-vdW is close kin to rev-vdW-DF2, so their agreement shows little. RPBE has no dispersion, so it binds large fragments too weakly, to the slab and to each other. A star marks what is adsorbed. Energies are electronic, with no zero-point energy unless they say so. PET-MAD ran with D3 dispersion. The slab is Ni36Si72, with its lowest 54 atoms held, in a cell of 1.15 nm² by 30 Å, with a dipole correction. Its k-mesh is 2×2 shifted for structures and 3×3 shifted for energies, which are extrapolated from a Gaussian smearing of 0.2 eV. Each energy had a search for lower electronic states. rev-vdW-DF2's also tested for a magnet, and the other methods have spin only where it found one. In a bond or a structure the slab's atoms are marked (s) and the layer's (l), and z is from the slab's highest atom under the layer alone. Atoms count as bonded within 1.22 times the sum of their covalent radii plus 0.1 Å, and hollows of different stacking aren't told apart. Wavenumbers are with the slab held still, so by the reduced mass the stretch of a bond to one of its atoms is too low, by up to about half where that atom is much the lighter. The layer is held still too, so the stretch of a heavy atom's bond to one of its light atoms can be several times too low. The layer serves as the surface. Its atoms stay near their places in the lowest arrangement found in which all touch the slab, and none of the slab's moves by over about 1.8 Å. Each energy is taken against that layer alone. Whatever the equation names is added to the whole layer. Whether such a layer would form, or last at a process's temperature, isn't tested here.", "the_layer_alone_in_rev-vdW-DF2": {"copies_by_their_bonds": {"Si to 1 Ni and 3 Si": 9, "Si to 1 Si": 9}, "contacts_of_bonding_length_between_copies": {"Si–Si": 27}}, "known_errors": ["Against 9 binding energies of H, O and small molecules on Ru, Rh and Ir, derived from measurements, the mean absolute error was 0.33 eV (29% of the mean size) in rev-vdW-DF2, 0.49 (43%) in r²SCAN+rVV10, 0.33 (29%) in optB88-vdW and 0.29 (25%) in RPBE. In rev-vdW-DF2, all of them were too strong. RPBE's error is mostly that of NH₃ and two alkanes, which it binds too weakly or not at all. In rev-vdW-DF2, 7 differences between them of over 0.2 eV (0.61 on average) were 25% off, and 100% had the right sign. So rev-vdW-DF2 missed our pass mark (0.2 eV and 25%, with differences under 50% off and 85% right in sign). Trends between faces are barely tested. No measured case had a halogen, a precursor or a large ligand, or was on Mo or a compound.", "That check is of clean faces. Among spectators only two values were checked, water's binding among O on Ru and CO's barrier to burning among O on Rh (with 0.44 of a layer, against the measured 0.5), and the mean absolute error was 0.18 eV (20% of the mean size) in rev-vdW-DF2, 0.33 (37%) in r²SCAN+rVV10, 0.18 (21%) in optB88-vdW and 0.27 (30%) in RPBE. These are too few for a pass.", "A lower arrangement may exist. A fragment that is no step's reactant has seldom had such a start.", "Of 161 random states and tops on covered faces, a search twice as long from another seed found one lower by over 0.1 eV for 29 (18%), by 1.12 eV at most, and only a higher one for 25. It found one for 1 of the 2 that had none.", "In 14 random cases with no spin in the narrower cells, VASP's r²SCAN+rVV10 gave the saddles' heights over their two ends within 0.008 eV of this program's on average (1.0% of their mean size), and 0.04 eV at worst."], "search": "The learned potential PET-MAD relaxed 32 starts, and then 16 changes to the lowest. Another learned potential relaxed the lowest again, with more starts. DFT relaxed 3 of the proposed structures.", "reaction": "H2O(g) → OH* + 0.5 H2(g)", "its_energy_eV": {"covered": {"rev-vdW-DF2": -1.33, "r²SCAN+rVV10": -1.49, "optB88-vdW": -1.59, "RPBE": -1.05, "range": "0.54 eV, 40% of their mean size (0.26 eV without RPBE)", "signs": "agree"}, "clean": {"rev-vdW-DF2": -1.14, "r²SCAN+rVV10": -1.29, "optB88-vdW": -1.21, "RPBE": -0.86}}, "rise_from_the_clean_face_eV": {"rev-vdW-DF2": -0.2, "r²SCAN+rVV10": -0.2, "optB88-vdW": -0.38, "RPBE": -0.19, "range": "0.19 eV, 78% of their mean size (0.18 eV without RPBE)", "signs": "agree"}, "in_rev-vdW-DF2": {"bonded": "O to 1 Si", "bonded_on_the_clean_face": "O to 1 Si", "bonds_to_the_slab_Å": {"O1–Si(l)": [1.67]}, "own_bonds_Å": {"O1–H2": 0.97}, "bader_charge_e": -0.81, "bader_charges_e": {"O1": -1.38, "H2": 0.57}, "work_function_eV": {"the_layer_alone": 4.77, "with_it": 4.46}, "structure_Å": "O1 0.00 0.00 4.72; H2 0.71 0.42 5.24; Si(l) 0.11 0.07 3.06"}, "notes_on_the_results": {"doubts": ["OH* moves an atom of the slab or the layer by 1.4 Å, so it doesn't simply lie on the face as that was cut."]}, "run_times": ["a search for a fragment's layers with the learned potential PET-MAD (129 atoms): 3,088 s on 16 vCPUs (AMD EPYC).", "anneals by molecular dynamics, and relaxations with a learned potential, and not DFT (126 atoms): 99 s on one shared H100.", "relaxations with a learned potential, and not DFT, 2 runs (126 to 128 atoms): 1 to 8 s each on one shared H100.", "rev-vdW-DF2 relaxation of a slab in our DFT code, 5 runs (126 to 128 atoms): 89 to 160 s each on 16 vCPUs (AMD EPYC, Intel Xeon).", "rev-vdW-DF2 single point on a slab in our DFT code, with a search for lower electronic states, 4 runs (126 to 128 atoms): 62 to 619 s each on 16 vCPUs (AMD EPYC, Intel Xeon).", "a search for a fragment's poses with the learned potential PET-MAD (128 atoms): 377 s on 16 vCPUs (Intel Xeon).", "r²SCAN+rVV10 single point on a slab in our DFT code, with a search for lower electronic states, 2 runs (126 to 128 atoms): 443 to 709 s each on 16 vCPUs (AMD EPYC, Intel Xeon).", "optB88-vdW single point on a slab in our DFT code, with a search for lower electronic states, 2 runs (126 to 128 atoms): 127 to 143 s each on 16 vCPUs (Intel Xeon).", "RPBE single point on a slab in our DFT code, with a search for lower electronic states, 2 runs (126 to 128 atoms): 53 to 67 s each on 16 vCPUs (AMD EPYC).", "rev-vdW-DF2 force constants of an adsorbate by finite differences in our DFT code (128 atoms): 308 s on 16 vCPUs (AMD EPYC)."]}